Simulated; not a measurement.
{"defect": "a vacancy of O", "passivant": "H and F", "place": "1.2 Å into the amorphous InGaZnO₄ from interface 2, amorphous InGaZnO₄ over amorphous SiO₂", "stack": "amorphous SiO₂ on amorphous InGaZnO₄", "series": ["the passivants of one O vacancy (at O92, a vacancy of O) in a stack of amorphous SiO₂ on amorphous InGaZnO₄, by the passivant"], "model": "The clean cell has 245 atoms and is 11.0 × 11.0 Å in the plane. It repeats 14 Å of amorphous InGaZnO₄ and 12 Å of amorphous SiO₂, with no vacuum. The periodic stack has 14 Å of amorphous InGaZnO₄ and 12 Å of amorphous SiO₂, with two abrupt interfaces and no hydrogen. Both glasses were melted and quenched together, with walls to keep their cations from mixing, on the learned potential NEP89, and then annealed on the learned potential PET-MAD, while a restraint kept the layers from polarising along the normal. This one was chosen from 8 that r²SCAN relaxed, by their energies, gaps, built-in fields and odd coordinations. r²SCAN aged it by keeping whichever of 644 local disturbances lowered it, and relaxed its atoms and its period at a fixed area. The disorder of so small a cell leaves a built-in field of about 0.6 V/nm in the amorphous SiO₂, in r²SCAN. It is one model of many possible local structures.", "method": "Plane-wave PAW DFT in our DFT code, with waves that fade out about a cutoff of 510 eV and end at 561, the one k-point (¼, ¼, ¼) and 0.01 eV of Gaussian smearing. The meta-GGA r²SCAN and the screened hybrid HSE06 each relaxed all the atoms, at a fixed lattice. The learned potential PET-MAD, which knows no charge, relaxed 46 starts of the bare defect and 58 with the passivant, and proposed their forms. Rough neutral single points, and then the relaxed states' orbitals, suggested which charges could be stable with the Fermi level between about -1.2 and 4.2 eV on HSE06's scale below. No charge past ±4 was tried, nor past ±2 in a cell that differs from the clean one only by an O atom or an added H. r²SCAN relaxed the likeliest forms, and any that were built by rule, with the charge +2, +1, 0, −1 or −2 when bare and +2, +1, 0 or −1 with the passivant. In each charge that the bare defect or the passivated one held, it also relaxed any new form among the lowest two that another learned potential found from those forms and 32 or more distortions. For the bare and the passivated defect that search had two rounds, whose starts and forms are counted together, repeats included. The second had more and other distortions, and handed up to twice as many forms to r²SCAN. In the end, in the model of the images, one Gaussian and its dipole were replaced, unless that gave a lower energy, by three Gaussian charges of either sign, at the defect's centre and 4 Å above and below it, which add up to its own and are fitted to the far atoms' potential. The forms were then ranked again. HSE06 relaxed the lowest of them, and further starts. Each charge's lowest state was then solved again with a free spin and a search for lower electronic states. A charge counts only if it stays at the defect, and its periodic images are removed by this study's own solution of Komsa and Pasquarello's model for layered dielectrics. The single points are only of the charges that HSE06 holds. So small a cell can't show a shallow level. A layer's band edges are calculated apart, in the same functional on a k-mesh, and lined up by the potential at its inner atoms. They are the bulk material's, and lack a thin layer's confinement, though a monolayer's are those of the lone sheet. A crystal's have r²SCAN's shift from spin–orbit coupling, which nothing else has, and a glass's lie in the tails of its bands. No energy has vibrations or temperature.", "known_errors": "Against 10 measured activation energies of H₂'s reaction with dangling bonds and of the H's loss, with zero-point terms, HSE06 was 0.35 eV off on average (16% of their size). That missed our marks, but beat predicting no change between like cases. The others' mean misses were: HISS 0.36 eV (17%), r²SCAN 0.39 eV (18%). At the Si and Ge of a channel, its barriers counted from H₂ in the gas were on average 0.33 eV too low (21%), and its energies to free an H atom 0.48 eV too high (18%). Some of the measured barriers count from H₂ dissolved in the oxide, which could move that first error by 0.1 eV (6%) either way. Those are all in Si, SiGe, SiC or SiO₂, and no other material's, passivant's or step's energy was checked. r²SCAN's anharmonic X–H stretches were on average 2.6% from 12 measured ones, some of them on free surfaces. That failed our check, as it did no better between like cases than predicting no change. Against 10 measured levels of dangling bonds at Si and SiC under SiO₂, HSE06 was 0.58 eV off on average (28% of the gap). That failed our check, as it did no better between like cases than predicting no change. On Si its +1/0 levels were on average 0.31 eV too low (28%), and its 0/−1 levels 0.13 eV too high (12%). On SiC those of a C adatom over a second-layer C, which may not be the measured centre, were 2.01 eV too high (62%). Against 46 measured levels of main-group defects in bulk crystals, placed in the middle of such stacks' channels, HSE06 gave a value for 43, and was 0.13 eV off on average (7% of the gap). That missed our marks, but beat predicting no change between like cases. Against 24 measured levels of transition metals placed likewise, HSE06 was 0.18 eV off on average (13% of the gap). That passed our check. Against 9 measured levels in insulators, which are less surely assigned, HSE06 gave a value for 7, and was 0.54 eV off on average (8% of the insulator's calculated gap), mostly too low. That missed our marks, but beat predicting no change between like cases. Against 36 measured valence offsets at insulators, HSE06 was 0.73 eV off on average (36% of their size), mostly too low. That missed our marks, but beat predicting no change between like cases. HSE06's isotropic hyperfine couplings were a median of 22% from 9 measured ones. That missed our marks, but beat predicting no change between like cases. This stack's HSE06 barrier for holes from amorphous InGaZnO₄ into amorphous SiO₂, as a mean over its interfaces, is 0.81 eV (51%) under one laboratory's measurement. A 4×4 k-mesh moved r²SCAN's formation energies of seven defects by up to 0.03 eV (about 1%) in a stack on Si that is 12 Å wide, and a Si vacancy's by 0.18 eV (about 5%) in one of 11 Å. The search for forms had one round unless the method says two, and it can miss a lower one, above all in a glass. After one round, a harder search put some charge over 0.1 eV lower in r²SCAN in 18 of 70 random defects, by 0.55 eV on average (19% of those formation energies) and up to 1.3. After two, a third round did so in 8 of 50 others, by 0.47 eV on average (23% of those formation energies) and up to 1.0. A state with fewer than two unpaired electrons had our DFT code's light search for lower electronic states, and its standard one lowered none of 180 such states. In 139 defects, VASP's r²SCAN levels on the same structures differed by 0.02 eV on average (0.8% of the first layer's HSE06 gap). In 73 cases drawn at random, a wider search from another seed found a passivated form over 0.1 eV lower in r²SCAN for 21, by up to 3.44 eV (74% of its binding energy). In 69 cases, VASP's r²SCAN binding energy on the same structures differed by 0.03 eV on average (0.5%).", "notes": ["At a level outside the gap of amorphous InGaZnO₄, one of the two charges would in time give its carrier to those bands. It stays at the defect here, since this thin cell's gap is wider or its own atoms hold it.", "Bare: In HSE06's charge +2 the stack has rebonded well beyond the defect, and an atom over 5 Å away has moved by over 1 Å. Its energy and levels include that rearrangement.", "Bare: In HSE06 the far atoms' potential fits the model of charge −2 poorly, so its correction is less sure.", "Bare: No vacancy was annealed. An ionic glass can close up around an ionised one, so charge +2 may reach lower forms, which would raise its levels. In two bulk cells of amorphous IGZO, anneals gained 0.5 to 0.9 eV, though much of that may have been the glass's own ageing.", "Bare: A level within about 1 eV of an edge of amorphous InGaZnO₄ may be that of a carrier which the glass traps by itself, beside the defect.", "With the passivant: A level within about 1 eV of an edge of amorphous InGaZnO₄ may be that of a carrier which the glass traps by itself, beside the defect.", "Bare: In HSE06's charge +2 and −2 the atoms that have moved or rebonded reach nearly or right across the cell, so that form may need its own periodic images. "], "conventions": "Edges, levels and orbitals count from each functional's own valence edge of amorphous InGaZnO₄, where that layer comes nearest to the bare defect. A built-in field makes that edge vary with depth, which moves any energy that changes the charge. A binding energy is what it takes to remove the passivant, and a reaction energy is negative where passivation gives energy off. An energy at an edge or at mid-gap has the Fermi level there in amorphous InGaZnO₄, and each defect in its lowest held charge. Atoms keep their numbers in the clean stack, added ones follow those, and z runs across the layers. Each near atom is at its periodic image nearest the defect, so a bond may cross the cell's edge. An IAO charge is an atom's charge in our DFT code's intrinsic atomic orbitals.", "band_edges_eV": {"HSE06": {"amorphous InGaZnO₄": {"valence": 0.0, "conduction": 2.62}, "amorphous SiO₂": {"valence": -1.16, "conduction": 6.31}}, "HISS": {"amorphous InGaZnO₄": {"valence": 0.0, "conduction": 3.55}, "amorphous SiO₂": {"valence": -1.32, "conduction": 7.22}}, "TASK": {"amorphous InGaZnO₄": {"valence": 0.0, "conduction": 2.47}, "amorphous SiO₂": {"valence": -1.38, "conduction": 7.11}}, "r²SCAN": {"amorphous InGaZnO₄": {"valence": 0.0, "conduction": 1.51}, "amorphous SiO₂": {"valence": -1.17, "conduction": 5.19}}}, "binding_energy_eV": {"against a free H atom and a free F atom": {"with both in charge +2": {"HSE06": 8.29, "HISS": 8.45, "r²SCAN": 8.59}, "with both in charge +1": {"HSE06": 7.43, "HISS": 7.26, "r²SCAN": 7.96}, "with both in charge 0": {"HSE06": 7.12, "HISS": 7.2, "r²SCAN": 7.5}, "at the valence edge": {"HSE06": 8.29, "HISS": 8.45, "r²SCAN": 8.59}, "at mid-gap": {"HSE06": 8.29, "HISS": 8.45, "r²SCAN": 8.59}, "at the conduction edge": {"HSE06": 7.12, "HISS": 7.2, "r²SCAN": 7.93}}}, "reaction_energy_at_mid-gap_eV": {"exchanging atoms with H₂ molecules and F₂ molecules": {"HSE06": -5.25, "HISS": -5.54, "r²SCAN": -5.4}, "from HF": {"HSE06": -2.34, "HISS": -2.5, "r²SCAN": -2.59}}, "effect on the gap of amorphous InGaZnO₄": {"bare, it has a deep level in the gap; with the passivant, it has a deep level in the gap": ["HSE06", "HISS", "TASK"], "bare, it has a deep level in the gap; with the passivant, it has the charge +2 across the gap, as a fixed charge or an ionised donor": ["r²SCAN"]}, "lowest_held_charges_as_the_Fermi_level_rises_through_that_gap": {"bare": {"HSE06": ["+2", "0"], "HISS": ["+2", "0"], "TASK": ["+2", "+1", "0", "−2"], "r²SCAN": ["+2", "0"]}, "passivated": {"HSE06": ["+2", "0"], "HISS": ["+2", "0"], "TASK": ["+2", "0"], "r²SCAN": ["+2"]}}, "charge_transition_levels_eV": {"bare": {"+2/+1, which are never the lowest together in HSE06": {"HSE06": 2.28, "HISS": 2.91, "TASK": 0.86, "r²SCAN": 1.44}, "+2/0": {"HSE06": 2.01, "HISS": 2.59, "TASK": 0.92, "r²SCAN": 1.18}, "+1/0, which are never the lowest together in HSE06": {"HSE06": 1.75, "HISS": 2.27, "TASK": 0.98, "r²SCAN": 0.92}, "0/−1, which are never the lowest together in HSE06": {"HSE06": 3.6, "HISS": 4.37, "TASK": 2.41, "r²SCAN": 2.56}, "0/−2": {"HSE06": 3.18, "HISS": 3.88, "TASK": 2.17, "r²SCAN": 2.23}, "−1/−2, which are never the lowest together in HSE06": {"HSE06": 2.76, "HISS": 3.4, "TASK": 1.92, "r²SCAN": 1.89}}, "passivated": {"+2/+1, which are never the lowest together in HSE06": {"HSE06": 3.14, "HISS": 4.1, "TASK": 2.94, "r²SCAN": 2.07}, "+2/0": {"HSE06": 2.6, "HISS": 3.21, "TASK": 1.99, "r²SCAN": 1.72}, "+1/0, which are never the lowest together in HSE06": {"HSE06": 2.06, "HISS": 2.33, "TASK": 1.05, "r²SCAN": 1.38}}}, "agreement_of_the_functionals": {"spread_of_the_binding_energy_at_mid-gap": "0.30 eV, or 4% of HSE06's binding energy", "all_give_the_reaction_with_the_elements_one_sign": true}, "bare_at_mid-gap_in_HSE06": [{"charge": "+2", "net_spin_moment_mu_B": 0, "atoms": [{"atom": "In39", "bonds_angstrom": {"O117": 2.066, "O228": 2.154, "O180": 2.167, "O217": 2.171, "O90": 2.248}, "iao_charge": 1.3, "iao_charge_in_the_clean_stack": 1.26}, {"atom": "In23", "bonds_angstrom": {"O75": 1.967, "O98": 2.024, "O81": 2.209, "O204": 2.276, "O185": 2.305}, "iao_charge": 1.26, "iao_charge_in_the_clean_stack": 1.25}, {"atom": "In34", "bonds_angstrom": {"O210": 1.981, "O185": 2.158, "O199": 2.167, "O180": 2.21, "O103": 2.255}, "iao_charge": 1.33, "iao_charge_in_the_clean_stack": 1.3}, {"atom": "Ga8", "bonds_angstrom": {"O187": 1.796, "O87": 1.837, "O103": 1.874, "O211": 1.929}, "bond_angles_degrees": [82.8, 104.1, 111.2, 116.4, 116.8, 124.8], "iao_charge": 1.13, "iao_charge_in_the_clean_stack": 1.12}, {"atom": "O185", "bonds_angstrom": {"Si156": 1.67, "In34": 2.158, "In23": 2.305}, "bond_angles_degrees": [89.6, 122.5, 139.7], "iao_charge": -0.89, "iao_charge_in_the_clean_stack": -0.86}, {"atom": "Ga17", "bonds_angstrom": {"O108": 1.811, "O140": 1.823, "O189": 1.828, "O114": 1.871}, "bond_angles_degrees": [95.3, 99.4, 111.8, 113.5, 113.6, 119.9], "iao_charge": 1.07, "iao_charge_in_the_clean_stack": 1.08}, {"atom": "O181", "bonds_angstrom": {"Zn57": 1.91, "Ga2": 1.919, "Zn55": 1.943}, "bond_angles_degrees": [111.9, 115.5, 123.3], "iao_charge": -1.16, "iao_charge_in_the_clean_stack": -1.08}, {"atom": "Zn57", "bonds_angstrom": {"O181": 1.91, "O106": 1.931, "O201": 1.958}, "bond_angles_degrees": [91.5, 112.1, 143.5], "iao_charge": 1.49, "iao_charge_in_the_clean_stack": 1.49}], "distances_across_the_defect_angstrom": {"In39–In34": 3.72, "In23–In34": 4.19, "In39–In23": 5.05}, "new_bonds_angstrom": {"Ga8–O211": 1.93, "In23–O185": 2.31, "In23–O204": 2.28, "In39–O217": 2.17, "Zn51–O213": 2.26, "Zn55–O189": 2.17, "O90–Si152": 1.8}, "broken_bonds_angstrom": {"Ga8–O185": 2.68, "Ga17–O181": 3.0, "Zn57–O117": 2.35, "Zn59–O90": 3.48}, "largest_move_of_a_host_atom_angstrom": {"within 5 Å": 1.36, "beyond": 1.04}, "included_correction_for_periodic_images_eV": 0.44}], "passivated_in_HSE06": [{"charge": "+2", "net_spin_moment_mu_B": 0, "atoms": [{"atom": "H246", "bonds_angstrom": {"O201": 0.967}, "iao_charge": 0.37}, {"atom": "F247", "bonds_angstrom": {"In39": 2.174, "In23": 2.238}, "bond_angles_degrees": [136.6], "iao_charge": -0.53}, {"atom": "In39", "bonds_angstrom": {"O117": 2.085, "O180": 2.097, "O228": 2.104, "O90": 2.131, "F247": 2.174}, "iao_charge": 1.32, "iao_charge_in_the_clean_stack": 1.26}, {"atom": "In23", "bonds_angstrom": {"O75": 1.98, "O98": 2.056, "O81": 2.147, "F247": 2.238, "O204": 2.326}, "iao_charge": 1.29, "iao_charge_in_the_clean_stack": 1.25}, {"atom": "In34", "bonds_angstrom": {"O210": 1.986, "O199": 2.166, "O185": 2.184, "O180": 2.243, "O103": 2.295}, "iao_charge": 1.34, "iao_charge_in_the_clean_stack": 1.3}, {"atom": "In27", "bonds_angstrom": {"O231": 2.065, "O89": 2.139, "O192": 2.182, "O221": 2.184, "O232": 2.239, "O121": 2.26}, "iao_charge": 1.17, "iao_charge_in_the_clean_stack": 1.17}, {"atom": "O225", "bonds_angstrom": {"Zn47": 1.983, "Zn45": 2.024, "Zn51": 2.12, "In35": 2.158}, "bond_angles_degrees": [79.6, 81.1, 85.9, 98.8, 127.7, 128.2], "iao_charge": -1.25, "iao_charge_in_the_clean_stack": -1.12}, {"atom": "Zn51", "bonds_angstrom": {"O106": 1.872, "O187": 1.961, "O122": 1.997, "O225": 2.12}, "bond_angles_degrees": [78.8, 89.1, 89.3, 89.3, 122.8, 146.0], "iao_charge": 1.48, "iao_charge_in_the_clean_stack": 1.51}], "distances_across_the_defect_angstrom": {"In39–In34": 3.4, "In39–In23": 4.1, "In23–In34": 4.19}, "new_bonds_angstrom": {"In23–O204": 2.33, "In23–F247": 2.24, "In39–F247": 2.17, "Zn51–O225": 2.12, "O201–H246": 0.97}, "broken_bonds_angstrom": {"In27–O225": 3.3, "Zn51–O201": 2.9}, "largest_move_of_a_host_atom_angstrom": {"within 5 Å": 0.78, "beyond": 0.3}, "included_correction_for_periodic_images_eV": 0.33, "near_atoms_angstrom": {"F247": [-0.56, 0.24, -0.16], "In23": [1.49, 0.38, 0.73], "In39": [-1.97, -1.34, -0.64], "O75": [2.26, -1.01, -0.45], "O199": [0.19, -0.03, -2.86], "O228": [-0.41, -2.46, -1.5], "O98": [0.92, 1.54, 2.33], "In34": [-1.19, 1.53, -2.28], "O185": [0.29, 2.77, -1.26], "In21": [1.43, -1.74, -2.16], "O180": [-2.91, 0.34, -1.46], "O81": [2.66, 1.92, -0.2], "O117": [-2.87, -1.66, 1.21], "O106": [-2.09, 0.94, 2.91], "Zn51": [-2.08, 2.53, 1.92], "O204": [3.58, 0.4, 1.75], "O187": [-0.98, 3.92, 1.07], "Zn47": [0.32, 3.36, 2.57], "Ga8": [-0.91, 4.13, -0.71], "O134": [1.84, -3.82, 0.82], "O90": [-2.59, -3.37, -0.89], "O103": [-2.41, 3.31, -1.49], "Zn42": [4.2, -1.27, -0.82], "H246": [-4.22, 1.79, 0.74], "O210": [-1.22, 2.4, -4.07], "O138": [1.92, -3.83, -2.35], "O201": [-4.68, 1.32, 1.44], "Ga15": [3.48, -3.44, 1.49], "Zn43": [1.62, -4.87, -0.78], "O225": [-1.35, 3.57, 3.62], "O95": [4.82, -2.28, 0.82], "O122": [-3.64, 3.78, 1.86], "Zn45": [-2.31, 2.16, 4.71], "O89": [0.13, -3.84, 4.22], "O232": [1.37, 4.88, 3.02], "In35": [-2.2, 5.24, 2.55], "O231": [1.01, 3.46, 5.82], "In27": [0.92, 5.41, 5.15], "O192": [3.05, -5.13, 5.0], "O121": [-1.02, -5.2, 6.23], "O221": [1.35, -4.73, 7.11]}}, {"charge": "+1", "net_spin_moment_mu_B": 1, "atoms": [{"atom": "H246", "bonds_angstrom": {"O75": 1.011}, "iao_charge": 0.38}, {"atom": "F247", "bonds_angstrom": {"In39": 2.227, "In23": 2.23}, "bond_angles_degrees": [137.6], "iao_charge": -0.53}, {"atom": "In39", "bonds_angstrom": {"O117": 2.094, "O180": 2.126, "O228": 2.153, "O90": 2.156, "F247": 2.227}, "iao_charge": 1.22, "iao_charge_in_the_clean_stack": 1.26}, {"atom": "In23", "bonds_angstrom": {"O98": 2.051, "O81": 2.077, "O75": 2.098, "F247": 2.23, "O204": 2.291}, "iao_charge": 1.23, "iao_charge_in_the_clean_stack": 1.25}, {"atom": "In34", "bonds_angstrom": {"O210": 2.0, "O185": 2.201, "O199": 2.221, "O180": 2.232, "O103": 2.341}, "iao_charge": 1.28, "iao_charge_in_the_clean_stack": 1.3}], "distances_across_the_defect_angstrom": {"In39–In34": 3.41, "In23–In34": 4.12, "In39–In23": 4.16}, "new_bonds_angstrom": {"In23–O204": 2.29, "In23–F247": 2.23, "In39–F247": 2.23, "O75–H246": 1.01}, "largest_move_of_a_host_atom_angstrom": {"within 5 Å": 0.39, "beyond": 0.19}, "hirshfeld_spins": {"In39": 0.11, "In23": 0.08, "In34": 0.07, "O180": 0.03}, "hyperfine_couplings_MHz": [{"atom": "In39", "isotope": "In-115", "isotropic": 2344.6, "principal_values": [2339.1, 2342.7, 2351.9]}, {"atom": "In23", "isotope": "In-115", "isotropic": 1581.6, "principal_values": [1572.4, 1579.1, 1593.4]}, {"atom": "In34", "isotope": "In-115", "isotropic": 1516.7, "principal_values": [1511.1, 1511.6, 1527.4]}, {"atom": "F247", "isotope": "F-19", "isotropic": 901.0, "principal_values": [889.1, 903.3, 910.5]}], "localised_orbitals": [{"eV": 2.89, "spin": "up", "filling": 1.0, "share_on_the_near_atoms": 0.48, "largest_shares": {"In39": 0.08, "In23": 0.06, "In34": 0.05, "F247": 0.05}}], "included_correction_for_periodic_images_eV": 0.13}, {"charge": "0", "net_spin_moment_mu_B": 0, "atoms": [{"atom": "H246", "bonds_angstrom": {"O75": 0.999}, "iao_charge": 0.37}, {"atom": "F247", "bonds_angstrom": {"Zn51": 1.973, "In34": 2.281, "In23": 2.375}, "bond_angles_degrees": [105.1, 118.5, 136.2], "iao_charge": -0.62}, {"atom": "In39", "bonds_angstrom": {"O117": 2.192, "O90": 2.204, "O228": 2.235, "O180": 2.235, "In23": 2.841}, "iao_charge": 0.89, "iao_charge_in_the_clean_stack": 1.26}, {"atom": "In23", "bonds_angstrom": {"O81": 2.058, "O98": 2.125, "O75": 2.3, "F247": 2.375, "In39": 2.841}, "iao_charge": 0.87, "iao_charge_in_the_clean_stack": 1.25}, {"atom": "In34", "bonds_angstrom": {"O210": 2.002, "O185": 2.138, "O180": 2.162, "F247": 2.281, "O199": 2.302, "O103": 2.313}, "iao_charge": 1.33, "iao_charge_in_the_clean_stack": 1.3}, {"atom": "Ga6", "bonds_angstrom": {"O201": 1.862, "O204": 1.91, "O198": 1.917, "O115": 1.937, "O213": 2.268}, "iao_charge": 1.12, "iao_charge_in_the_clean_stack": 1.11}, {"atom": "O81", "bonds_angstrom": {"Si156": 1.596, "In23": 2.058}, "bond_angles_degrees": [132.8], "iao_charge": -0.93, "iao_charge_in_the_clean_stack": -0.86}], "distances_across_the_defect_angstrom": {"In39–In23": 2.84, "In39–In34": 3.41, "In23–In34": 3.7}, "new_bonds_angstrom": {"In23–In39": 2.84, "In23–F247": 2.37, "In34–F247": 2.28, "Zn51–F247": 1.97, "O75–H246": 1.0}, "broken_bonds_angstrom": {"Ga6–O81": 3.38}, "largest_move_of_a_host_atom_angstrom": {"within 5 Å": 1.04, "beyond": 0.29}, "localised_orbitals": [{"eV": 1.06, "spin": "both", "filling": 1.0, "share_on_the_near_atoms": 0.68, "largest_shares": {"In39": 0.23, "In23": 0.21, "O228": 0.07, "F247": 0.07}}], "included_correction_for_periodic_images_eV": 0.0}], "hydrogen's_vibrations_in_r²SCAN": {"charge": "+2", "stretches_with_only_that_bond's_atoms_moving_per_cm": [{"bond": "O201–H246", "length_angstrom": 0.971, "with_H": {"harmonic": 3649, "anharmonic_fundamental": 3463}, "with_D": {"harmonic": 2656, "anharmonic_fundamental": 2557}}]}, "higher_forms_with_the_passivant": {"charge +2": {"HSE06": [{"eV_higher": 0.05, "net_spin_moment_mu_B": 0, "new_bonds_angstrom": {"In23–O204": 2.28, "In23–F247": 2.31, "In39–F247": 2.17, "O134–H246": 0.98}}, {"eV_higher": 0.2, "net_spin_moment_mu_B": 0, "new_bonds_angstrom": {"In21–O82": 2.33, "In23–O204": 2.27, "In23–F247": 2.24, "In39–F247": 2.18, "O75–H246": 1.01}, "broken_bonds_angstrom": {"Zn42–O75": 2.31}}], "r²SCAN": [{"eV_higher": 0.03, "net_spin_moment_mu_B": 0, "new_bonds_angstrom": {"In23–O204": 2.28, "In23–F247": 2.31, "In39–F247": 2.17, "O134–H246": 0.99}}, {"eV_higher": 0.19, "net_spin_moment_mu_B": 0, "new_bonds_angstrom": {"In23–O204": 2.27, "In23–F247": 2.25, "In39–F247": 2.19, "O75–H246": 1.03}}, {"eV_higher": 0.47, "net_spin_moment_mu_B": 0, "new_bonds_angstrom": {"In23–O88": 2.46, "In23–O204": 2.24, "In23–F247": 2.2, "In39–F247": 2.2, "Zn51–O225": 2.18, "O198–H246": 1.01}, "broken_bonds_angstrom": {"Ga6–O198": 2.93, "In27–O225": 3.34, "Zn51–O201": 3.26, "Zn59–O90": 2.64}}, {"eV_higher": 1.47, "net_spin_moment_mu_B": 0, "new_bonds_angstrom": {"In23–O204": 2.27, "In23–F247": 2.35, "In39–F247": 2.18, "O199–H246": 0.98}, "broken_bonds_angstrom": {"In21–O199": 2.53, "Zn59–O90": 2.6}}]}, "charge +1": {"r²SCAN": [{"eV_higher": 0.23, "net_spin_moment_mu_B": 1, "new_bonds_angstrom": {"In23–O88": 2.39, "In23–F247": 2.26, "Zn51–F247": 2.12, "O75–H246": 1.02}, "broken_bonds_angstrom": {"Ga6–O81": 3.36}}]}, "charge 0": {"HSE06": [{"eV_higher": 0.23, "net_spin_moment_mu_B": 0, "new_bonds_angstrom": {"In23–In39": 2.86, "In34–F247": 2.27, "Zn51–F247": 1.97, "O134–H246": 1.03}, "broken_bonds_angstrom": {"Ga6–O81": 3.36}}], "r²SCAN": [{"eV_higher": 0.2, "net_spin_moment_mu_B": 0, "new_bonds_angstrom": {"In23–In39": 2.87, "In34–F247": 2.28, "Zn51–F247": 1.97, "O134–H246": 1.04}, "broken_bonds_angstrom": {"Ga6–O81": 3.35}}, {"eV_higher": 0.25, "net_spin_moment_mu_B": 0, "new_bonds_angstrom": {"In23–In39": 2.86, "In23–O88": 2.38, "In34–F247": 2.24, "Zn51–F247": 1.97, "O201–H246": 0.98}, "broken_bonds_angstrom": {"Ga6–O201": 2.93, "In23–O81": 2.9}}, {"eV_higher": 0.58, "net_spin_moment_mu_B": 0, "new_bonds_angstrom": {"In23–O204": 2.3, "In23–H246": 2.03, "In34–F247": 2.22, "In39–H246": 1.86, "Zn51–F247": 1.96}}, {"eV_higher": 0.75, "net_spin_moment_mu_B": 0, "new_bonds_angstrom": {"In23–F247": 2.25, "In34–F247": 2.37, "In39–F247": 2.25, "O75–H246": 1.02}}, {"eV_higher": 1.37, "net_spin_moment_mu_B": 0, "new_bonds_angstrom": {"In21–O134": 2.35, "In23–F247": 2.14, "In34–F247": 2.22, "Zn51–O213": 2.2, "O90–Si152": 1.85, "O199–H246": 0.99}, "broken_bonds_angstrom": {"In21–O199": 3.04, "In39–O90": 2.93, "In39–O228": 2.61, "Zn44–O89": 2.67, "Zn59–O90": 3.34}}]}}, "charges_tried_and_not_held_with_the_passivant": {"HSE06": {"−1": "an electron lay in the stack's own empty states, wholly or in part"}, "r²SCAN": {"−1": "an electron lay in the stack's own empty states, wholly or in part"}}, "run_times": ["r²SCAN relaxation in our DFT code, 66 runs (244 to 246 atoms): 71 to 1,016 s each on 16 vCPUs (AMD EPYC, Intel Xeon, Intel Xeon 6975P-C).", "search of the defect's forms with the learned potential PET-MAD, 4 runs (244 to 246 atoms): 170 to 369 s each on 16 vCPUs (AMD EPYC, Intel Xeon).", "r²SCAN single point with a search for lower states in our DFT code, 10 runs (244 to 246 atoms): 111 to 876 s each on 16 vCPUs (AMD EPYC, AMD EPYC 9755, Intel Xeon).", "r²SCAN rough single points on the proposed forms in our DFT code, 11 runs (244 to 246 atoms): 21 to 266 s each on 16 vCPUs (AMD EPYC, Intel Xeon).", "relaxations with a learned potential, and not DFT, 15 runs (244 to 246 atoms): 7 to 17 s each on one shared H100.", "HSE06 relaxation in our DFT code, 3 runs (244 to 245 atoms): 16 to 33 s each on one H200.", "HSE06 single point with a search for lower states in our DFT code, 6 runs (244 to 245 atoms): 34 to 49 s each on one H200.", "HSE06 relaxation in our DFT code, 13 runs (244 to 246 atoms): 328 to 2,144 s each on 16 vCPUs (AMD EPYC, Intel Xeon).", "HSE06 relaxation in our DFT code (244 atoms): 32 s on one H100.", "HSE06 single point with a search for lower states in our DFT code, 3 runs (246 atoms): 561 to 717 s each on 32 vCPUs (AMD EPYC).", "HISS single point with a search for lower states in our DFT code, 4 runs (244 to 245 atoms): 54 to 66 s each on one H200.", "HISS single point with a search for lower states in our DFT code, 2 runs (244 atoms): 60 to 67 s each on one H100.", "TASK single point with a search for lower states in our DFT code, 9 runs (244 to 246 atoms): 119 to 494 s each on 16 vCPUs (AMD EPYC, Intel Xeon, Intel Xeon Platinum 8488C).", "HISS single point with a search for lower states in our DFT code, 3 runs (246 atoms): 630 to 743 s each on 32 vCPUs (AMD EPYC).", "r²SCAN displacements of hydrogen in our DFT code (246 atoms): 898 s on 16 vCPUs (Intel Xeon)."]}